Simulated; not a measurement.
{"formula": "K4Fe4(PO4)5", "space_group": "Cc", "property": "altermagnetism and spin splitting", "method": {"name": "r²SCAN+U (U = 2.5 eV on Fe)", "program": "dft", "known_error": "Its classing of a given order agreed with a second analysis for all 137 antiferromagnets in our tests, and r²SCAN overstated the largest splitting by 40% in the one metal that we set against photoemission (Yang et al., arXiv:2405.12575)."}, "notes": ["These values belong to the calculated collinear order, which may well not be the real one, and another order would have others.", "The splittings leave out spin–orbit coupling, and are between each band and the same band of the other spin at its k-point. A mean splitting is over a mesh of 251 k-points that is skewed to keep off the planes where symmetry allows no splitting. Bands are paired in order of energy, which understates a splitting where they cross.", "The remaining notes are on the crystal's structure and ground state.", "In our tests on oxides, the gap in r²SCAN with a U missed measured ones by 0.5 eV on average, and was about as often too wide as too narrow.", "r²SCAN+U can choose the wrong magnetic order, or give one to a crystal that really has none.", "With a U, an order of the d orbitals can distort a crystal far more than it really does."], "structure": {"cell": {"a": 13.766, "b": 13.724, "c": 9.572, "beta": 90.54}, "sites": [["K", "4a", 0, 0.049, 0], ["K", "4a", 0.0658, 0.3822, 0.0954], ["K", "4a", 0.1625, 0.3766, 0.5899], ["K", "4a", 0.2315, 0.0507, 0.5196], ["Fe", "4a", 0.2343, 0.19, 0.8448], ["Fe", "4a", 0.3029, 0.383, 0.2585], ["Fe", "4a", 0.4243, 0.1178, 0.2656], ["Fe", "4a", 0.4926, 0.3093, 0.8406], ["P", "4a", 0.0243, 0.1633, 0.6839], ["P", "4a", 0.1978, 0.1663, 0.1898], ["P", "4a", 0.2742, 0.4138, 0.9159], ["P", "4a", 0.366, 0.2514, 0.5488], ["P", "4a", 0.4462, 0.0818, 0.9205], ["O", "4a", 0, 0.2696, 0.7221], ["O", "4a", 0.0067, 0.3277, 0.3787], ["O", "4a", 0.0466, 0.1556, 0.5276], ["O", "4a", 0.1101, 0.1245, 0.7669], ["O", "4a", 0.1117, 0.1301, 0.2787], ["O", "4a", 0.1729, 0.1497, 0.0377], ["O", "4a", 0.2055, 0.3312, 0.8752], ["O", "4a", 0.2174, 0.2745, 0.2243], ["O", "4a", 0.2404, 0.4946, 0.3343], ["O", "4a", 0.2641, 0.4385, 0.0715], ["O", "4a", 0.2786, 0.2227, 0.6354], ["O", "4a", 0.2876, 0.1047, 0.2325], ["O", "4a", 0.3393, 0.3375, 0.4515], ["O", "4a", 0.3401, 0.093, 0.8791], ["O", "4a", 0.3805, 0.3901, 0.8793], ["O", "4a", 0.3996, 0.1631, 0.4611], ["O", "4a", 0.4358, 0.4028, 0.2154], ["O", "4a", 0.4526, 0.2838, 0.6427], ["O", "4a", 0.4603, 0.0622, 0.0774], ["O", "4a", 0.4917, 0.0058, 0.3422]], "relaxed_in": "r²SCAN+U (U = 2.5 eV on Fe)", "starting_structure": "a calculated one from the Materials Project"}, "values": {"is_altermagnet": true, "largest_spin_moment_within_a_sphere_μB": 3.95, "wave_type": "d", "mean_splitting_in_the_top_1_eV_of_filled_states_eV": 0.002, "mean_splitting_in_the_bottom_1_eV_of_empty_states_eV": 0.003, "largest_splitting_in_those_filled_states_eV": 0.005, "is_clearly_below_other_sorts_of_order": false, "best_other_order_less_best_altermagnet_meV_per_magnetic_atom": null}, "ground_state": {"method": "r²SCAN+U", "program": "dft", "energy_above_hull_meV_per_atom": 0, "magnetic_order": "antiferromagnetic"}, "notes_on_the_results": {"notes": ["In the calculated order, spins are parallel out to 3.92 Å, and opposed in all of the Fe2–Fe3 pairs at 4.00 Å and in all of the Fe1–Fe2 pairs at 4.85 Å. An element's sites are numbered as they come in the structure. The real crystal's pattern can be another.", "It is an altermagnet, of d-wave type. No translation or inversion takes one spin's atoms to the other's, but a glide reflection does. So the two spins' bands are split, with a sign that changes across two surfaces through Γ. Of the orders that were searched, the best that isn't an altermagnet came out no higher than it. That compares the best order of each sort on the structure and k-points of the search's rougher runs, and so leaves out what each gains by relaxing. An order that alternates from cell to cell is no altermagnet. For each of the 5 distinct ways to double the cell, the one that is most like this order was also run, with no atom moved from this order's own relaxed structure. The lowest of those, which alternates across the (−1 1 1) planes, lies within 1 meV per Fe of it, which is too close to rank.", "Its class and wave type belong to the distorted crystal, and can be others in space group P-42_1c, with which the relaxation began.", "The remaining notes are on the crystal's structure and ground state.", "The crystal's relaxation began in space group P-42_1c with 66 atoms in the primitive cell, and didn't keep that symmetry."]}, "run_times": {"this_property": ["r²SCAN+U single point with band energies (66 atoms, 48 k-points, bands at 125 k-points, spin-polarised): 6.5 min on 16 vCPUs (AMD EPYC).", "r²SCAN+U single point, 6 runs (spin-polarised): from 94 s (66 atoms, 32 k-points) to 5.6 min (132 atoms, 16 k-points) on 16 vCPUs (AMD EPYC), summing to 27 min.", "Together these used 9.0 vCPU-hours."]}}